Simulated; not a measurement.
{"formula": "CrBr2", "space_group": "C2/m", "property": "phonon spectrum", "method": {"name": "harmonic phonons by finite displacements in r²SCAN+U+rVV10", "program": "The DFT code for the forces and phonopy 4.13 for the interpolation, with our own scripts for the force constants and sums", "known_error": "In our tests of r²SCAN on magnetic insulators, mostly with a U, the highest optical frequency at Γ, without any longitudinal shift, was typically 1% from the measured one and at worst 35% (17 crystals), and the entropy, which lacks the spins' part, up to 22% too low (4)."}, "notes": ["The force constants are from frozen waves at 8 distinct wavevectors, on a superlattice that is at least 7 Å across.", "In its magnetic state the force constants repeat in a cell 2 times the primitive one, in which modes are counted.", "The LO–TO splitting is from Born charges and ε∞ found by perturbation theory with PBEsol+U, on the crystal as relaxed in PBEsol+U, with a U of 2.8 eV on Cr, so the longitudinal modes and the highest frequency are less sure than the rest.", "The modes are counted in a larger cell than the crystal's primitive one, and each wave holds several of the crystal's own. So Γ, the zone's boundary and a wave that doubles the cell are here the larger cell's, and no frequency counts as the crystal's value at one of those.", "The sums over the modes are given whether or not the crystal survives to each temperature, and leave out anharmonicity, thermal expansion and the spins' part.", "An instability between the calculated wavevectors could be missed, as could a weak one to a uniform strain.", "The Debye temperature is that of a Debye spectrum with the same mean frequency, and can lie far from the usual one, which rests on the sound waves.", "The dispersion's lines are in the reciprocal axes of the conventional cell, and run from Γ up to the wave that doubles the cell in which modes are counted, so each point also has the modes that are folded onto it. A point with * is interpolated, which is least sure for the lowest branches, and can make a real mode imaginary. At ζ = 0 the longitudinal modes have their shift for that direction. On a superlattice under 10 Å across, a low mode with * can be off by half or more, as one was in our test of HfVGe. The moments make some equivalent directions unlike. Each line is only one of those, and its indices don't say which.", "Wavevectors q are in the reciprocal axes of the conventional cell.", "The remaining notes are on the crystal's structure and ground state.", "In our tests on five chlorides and bromides, the gap in r²SCAN with a U was up to 1.5 eV too narrow.", "r²SCAN+U+rVV10 can choose the wrong magnetic order, or give one to a crystal that really has none."], "caution": "Some of these results are doubtful; see the notes after them.", "values": {"has_imaginary_modes": false, "highest_frequency_cm-1": 288, "dispersion_in_the_larger_cell_cm-1": {"(ζ, 0, 0)": {"ζ = 0": [0, 0, 0, 71, 73, 76, 91, 98, 122, 123, 135, 140, 163, 166, 236, 240, 268, 283], "ζ = 1/4*": [15, 21, 31, 72, 75, 79, 91, 100, 120, 123, 135, 137, 163, 166, 236, 241, 267, 282], "ζ = 1/2*": [32, 38, 57, 72, 74, 87, 92, 102, 117, 121, 124, 138, 164, 165, 236, 242, 267, 280], "ζ = 3/4*": [48, 50, 70, 74, 74, 88, 95, 99, 110, 119, 121, 137, 163, 164, 236, 244, 267, 278], "ζ = 1": [52, 58, 69, 76, 82, 87, 88, 98, 107, 121, 121, 136, 163, 164, 236, 244, 267, 278]}, "(0, ζ, 0)": {"ζ = 0": [0, 0, 0, 71, 73, 76, 91, 98, 99, 122, 123, 135, 163, 166, 236, 268, 276, 277], "ζ = 1/4*": [29, 53, 54, 59, 77, 83, 89, 94, 97, 101, 141, 143, 159, 159, 250, 254, 261, 276], "ζ = 1/2*": [37, 41, 55, 65, 82, 87, 90, 102, 117, 119, 121, 135, 163, 164, 236, 242, 269, 279], "ζ = 3/4*": [54, 61, 64, 81, 82, 84, 95, 96, 100, 102, 142, 144, 159, 160, 251, 254, 255, 262], "ζ = 1": [52, 58, 69, 76, 82, 87, 88, 98, 107, 121, 121, 136, 163, 164, 236, 244, 267, 278]}, "(0, 0, ζ)": {"ζ = 0": [0, 0, 0, 71, 73, 76, 91, 98, 101, 122, 123, 135, 163, 166, 236, 240, 268, 284], "ζ = 1/8*": [8, 8, 16, 71, 72, 76, 91, 98, 102, 121, 123, 135, 163, 165, 236, 240, 268, 284], "ζ = 1/4*": [15, 15, 30, 70, 71, 76, 92, 99, 102, 120, 122, 135, 163, 163, 236, 241, 269, 285], "ζ = 3/8*": [19, 20, 39, 69, 69, 76, 92, 101, 103, 120, 121, 134, 161, 163, 236, 241, 269, 286], "ζ = 1/2": [21, 22, 43, 68, 69, 75, 92, 102, 103, 119, 120, 133, 160, 164, 236, 241, 270, 287]}}, "density_of_states": {"bin_width_cm-1": 20, "percent_of_modes": [1, 4, 9, 15, 16, 10, 7, 9, 7, 0, 0, 3, 9, 10, 1]}, "mean_frequency_cm-1": 134, "mean_frequency_by_element_cm-1": {"Cr": 172, "Br": 114}, "debye_temperature_of_the_mean_frequency_K": 256, "widest_gap_cm-1": 67, "branch_groups": [{"branches": 14, "range_cm-1": [0, 169], "kinetic_energy_percent": {"Br": 79, "Cr": 21}}, {"branches": 4, "range_cm-1": [236, 288], "kinetic_energy_percent": {"Cr": 76, "Br": 24}}], "zero_point_energy_meV_per_atom": 24.8, "vibrational_free_energy_meV_per_atom": {"50 K": 24, "100 K": 17, "200 K": -8, "298 K": -45, "600 K": -202, "1000 K": -469}, "vibrational_entropy_J_per_K_mol_atoms": {"50 K": 6.8, "100 K": 16.9, "200 K": 31.3, "298 K": 40.6, "600 K": 57.7, "1000 K": 70.3}, "isochoric_heat_capacity_J_per_K_mol_atoms": {"50 K": 10.9, "100 K": 18.2, "200 K": 22.7, "298 K": 23.9, "600 K": 24.7, "1000 K": 24.8}, "isochoric_specific_heat_at_298_K_J_per_g_K": 0.338, "mean_on_site_force_constant_N_per_m": {"Cr": 115, "Br": 77}, "rms_displacement_along_one_axis_at_298_K_Å": {"Cr": 0.142, "Br": 0.138}, "rms_displacement_along_one_axis_at_0_K_Å": {"Cr": 0.054, "Br": 0.05}, "rms_displacement_by_axis_at_298_K_Å": {"Cr": {"a": 0.155, "b": 0.108, "c": 0.161}, "Br": {"a": 0.151, "b": 0.118, "c": 0.146}}}, "structure": {"cell": {"a": 7.079, "b": 3.64, "c": 6.235, "beta": 94.61}, "sites": [["Cr", "2a", 0, 0, 0], ["Br", "4i", 0.3511, 0, 0.756]], "relaxed_in": "r²SCAN+U+rVV10 (U = 1 eV on Cr)", "starting_structure": "a calculated one from the Materials Project"}, "ground_state": {"method": "r²SCAN+U+rVV10", "program": "dft", "energy_above_hull_meV_per_atom": 0, "magnetic_order": "antiferromagnetic"}, "notes_on_the_results": {"notes": ["At Γ the optical modes are at 71, 73, 76, 91, 98, 99, 122, 123, 135, 163, 166, 236, 240, 268 and 277 cm⁻¹. That is without the field of a longitudinal wave, with which the highest is 288 cm⁻¹.", "On the zone's boundary, where a wave doubles the cell, the lowest mode at each point is 21 cm⁻¹ at q = (0, 0, 1/2), 39 cm⁻¹ at q = (1/4, 1/4, 1/4), 45 cm⁻¹ at q = (1/2, 1/2, 0), 45 cm⁻¹ at q = (1/4, 1/4, −1/4), 52 cm⁻¹ at q = (1, 0, 0), 60 cm⁻¹ at q = (3/4, 1/4, 1/4) and 63 cm⁻¹ at q = (3/4, 1/4, −1/4). The softest has 75% of its kinetic energy on Br and 25% on Cr, and moves the atoms mostly along b.", "The displacements are rough, since they rest on long waves that slide layers, chains or molecules past one another.", "The forces are those of its calculated antiferromagnetic order at 0 K.", "The remaining notes are on the crystal's structure and ground state.", "The lowest calculated mixture of competing phases rests on the fitted energy of Cr, with which that metal's compounds are usually off by 0.1 eV for each of its atoms, and seldom by over 0.3. Alloys and other metal-rich compounds of Cr are left out in r²SCAN+U+rVV10, and one of them might lower the mixture.", "In its magnetic order, a distortion strains the crystal by up to 0.2% and shifts atoms by up to 0.02 Å, which is averaged out in the structure that is given."]}, "run_times": {"this_property": ["r²SCAN+U+rVV10 single point, 82 runs (spin-polarised): from 14 s (12 atoms, 96 k-points) to 81 s (24 atoms, 48 k-points) on 16 vCPUs, summing to 60 min.", "PBEsol+U single point, 4 runs (12 atoms, spin-polarised): from 7 s (18 k-points, light settings) to 13 s (40 k-points) on 4 vCPUs (AMD EPYC), summing to 37 s.", "PBEsol+U search for the lowest filling of the orbitals, 2 runs (12 atoms, 8 k-points, spin-polarised, light settings): 5 to 6 s each on 4 vCPUs (AMD EPYC).", "PBEsol+U relaxation, 2 runs (12 atoms, spin-polarised): 14 s (40 k-points, 8 steps) and 14 s (120 k-points, 2 steps) on 16 vCPUs (AMD EPYC).", "PBEsol+U single point with band energies, 4 runs (12 atoms, 120 k-points, spin-polarised): from 11 s (bands at 15 k-points) to 29 s (bands at 141 k-points) on 16 vCPUs (AMD EPYC), summing to 68 s.", "PBEsol+U DFPT permittivity and Born charges with their ground state (12 atoms, 48 k-points, further k-points of its own for the field's response, spin-polarised): 41 s on 16 vCPUs (AMD EPYC).", "phonopy, phonon spectrum and thermal properties from given force constants (6 atoms): 3 s on 4 vCPUs (Intel Xeon).", "phonopy, phonon density of states from given force constants (6 atoms): 1 s on 4 vCPUs (Intel Xeon).", "phonopy, phonon dispersion from given force constants (6 atoms): 2 s on 4 vCPUs (Intel Xeon).", "Together these used 17 vCPU-hours."]}}